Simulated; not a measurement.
{"formula": "CsCuRhF6", "space_group": "Imma", "property": "relaxed structure and formation energy", "method": {"name": "r²SCAN+U (U = 3 eV on Cu)", "program": "dft", "known_error": "On oxides, oxysalts and halides of mono- and divalent Cu in our tests, each left out of the fit of its elements' energies, it missed measured formation enthalpies by 0.02 eV per atom on average. Its competing phases and elements may have used any of our builds. Put on one zero, their energies agreed within 0.13 meV per atom in nine of ten, but about one magnetic run in fifty ended in another state."}, "notes": ["A learned potential took the relaxation's first steps, and DFT finished it. No distortion of lower symmetry was looked for, except any that an order of spins or orbitals brings, so the crystal may be unstable against one.", "The hull is built from a list of measured and predicted phases of these elements, in the same method. Most of those were relaxed by a learned potential and then loosely by DFT, which in a few left the potential's cell as it was.", "The energies of the metals with a U, and of O₂, F₂ and Cl₂, each have a shift that is fitted to measured formation enthalpies.", "A label such as F1 counts that element's sites, in the structure's order.", "The formation energy is relative to bcc Cs, Cu's fitted energy, fcc Rh and F₂'s fitted energy.", "The relaxed crystal is itself among the listed phases, one from the Materials Project.", "In our tests on five chlorides and bromides, the gap in r²SCAN with a U was up to 1.5 eV too narrow. We have tested no fluoride, whose gap may be several eV too narrow.", "r²SCAN+U can choose the wrong magnetic order, or give one to a crystal that really has none.", "Where Cu is beyond divalent, the gap and the moments can be false: r²SCAN with a U gave both to LaCuO₃, whose films are paramagnetic metals (Wang et al., arXiv:2504.07369, 2025)."], "caution": "Some of these results are doubtful; see the notes after them.", "values": {"formation_energy_eV_per_atom": -2.185, "energy_above_hull_meV_per_atom": 0, "band_gap_eV": 1.48, "gap_is_direct": false, "least_direct_gap_eV": 1.52, "density_g_per_cm3": 4.85, "volume_Å3_per_atom": 15.72, "magnetic_order": "antiferromagnetic", "kind_of_order_is_decided_in_this_method": true, "net_moment_μB_per_formula_unit": 0.0, "dimensions_of_bonding": 3, "is_polar": false, "nearest_neighbours_Å": {"Cu–F": 1.89, "Rh–F": 1.97, "Cs–F": 3.06}, "neighbours": {"Cs": "12 F at 3.06 to 3.60 Å [2 more F at 3.80 Å]", "Cu": "6 F (2 at 1.89 and 4 at 2.07 Å) [CuF₆ octahedron, angles 86 to 94°]", "Rh": "6 F (4 at 1.97 and 2 at 2.00 Å) [RhF₆ octahedron, angles 85 to 95°]", "F1": "2 Cu at 1.89 Å (142° apart) and 1 Cs at 3.23 Å", "F2": "2 Rh at 2.00 Å (135° apart) and 3 Cs (1 at 3.42 and 2 at 3.60 Å)", "F3": "1 Rh at 1.97 Å, 1 Cu at 2.07 Å (Rh–F–Cu 134°) and 2 Cs at 3.06 and 3.58 Å"}, "shortest_distances_of_other_pairs_Å": {"Cu–Cu": 3.57, "Rh–Rh": 3.69, "Cu–Rh": 3.71}, "lowest_mixture_of_other_formulas": [{"formula": "CsRhF4", "space_group": "P-1", "share_of_atoms": 0.667, "formation_energy_eV_per_atom": -2.291, "structure_is_by_analogy": true}, {"formula": "CuF2", "space_group": "P2_1/c", "share_of_atoms": 0.333, "formation_energy_eV_per_atom": -1.878, "structure_is_from": "the Materials Project"}], "energy_above_that_mixture_meV_per_atom": -32}, "structure": {"cell": {"a": 7.145, "b": 7.381, "c": 10.733}, "sites": [["Cs", "4e", 0, 0.25, 0.6094], ["Cu", "4c", 0.25, 0.25, 0.25], ["Rh", "4a", 0, 0, 0], ["F", "4e", 0, 0.25, 0.3081], ["F", "4e", 0, 0.25, 0.9284], ["F", "16j", 0.2023, 0.0482, 0.1206]], "relaxed_in": "r²SCAN+U (U = 3 eV on Cu)", "before_relaxation": {"source": "a calculated one from the Materials Project", "space_group": "Imma", "cell": {"a": 7.396, "b": 7.476, "c": 10.747}, "sites": [["Cs", "4e", 0, 0.25, 0.6186], ["Cu", "4c", 0.25, 0.25, 0.25], ["Rh", "4a", 0, 0, 0], ["F", "4e", 0, 0.25, 0.3134], ["F", "4e", 0, 0.25, 0.9247], ["F", "16j", 0.1987, 0.046, 0.122]]}}, "notes_on_the_results": {"notes": ["Through its 6 F, Cu shares corners with 2 Cu (Cu–F–Cu 142°) and 4 Rh. Through its 6 F, Rh shares corners with 4 Cu and 2 Rh (Rh–F–Rh 135°). That count leaves out Cs.", "Another structure of this formula, one built by analogy with a form of CsCuAlF₆, in space group Pnma, lies 4 meV per atom below the crystal, which counts as a tie, and its volume is about 3% smaller.", "Occupations of the d shells' natural orbitals, out of 1 for each spin, with U = 3 eV on Cu: Cu, majority 1.00, 0.99 × 4 and minority 1.00 × 3, 0.99, 0.19.", "The electrons with a U may settle in several states, and this is the lowest that a search found in this cell.", "The band gap is indirect, from Γ to the zone-boundary point k = (0.5, 0, 0.5). The least direct gap lies at Γ. Here k is in the reciprocal axes of the conventional cell."]}, "run_times": {"relaxation_and_ground_state": ["The learned potential PET-MAD, first guess at the structure, which DFT may not use (18 atoms): 16 s on 4 vCPUs (AMD EPYC).", "r²SCAN+U single point, 10 runs: from 8 s (18 atoms, 3×3×3 k-mesh, light settings) to 60 s (36 atoms, 16 k-points, spin-polarised, light settings) on 4 vCPUs, summing to 4.5 min.", "r²SCAN+U single point, 6 runs (spin-polarised): from 13 s to 28 s (both of those: 36 atoms, 16 k-points, light settings) on 16 vCPUs, summing to 2.0 min.", "r²SCAN+U search for the lowest filling of the orbitals, 2 runs (18 atoms, 2×2×2 k-mesh, spin-polarised, light settings): 18 to 93 s each on 4 vCPUs (Intel Xeon).", "r²SCAN+U relaxation (18 atoms, 45 k-points, spin-polarised, 6 steps): 27 s on 16 vCPUs (Intel Xeon).", "r²SCAN+U single point with band energies, 3 runs (18 atoms, 144 k-points, spin-polarised): from 33 s (bands at 90 k-points) to 34 s (bands at 20 k-points) on 16 vCPUs (Intel Xeon), summing to 1.7 min.", "Together these used 92 vCPU-minutes."]}}